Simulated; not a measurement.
{"title": "First ligand exchange, on hydroxylated monoclinic HfO₂(-111), with 2.3 terminal OH and 2.3 bridging OH per nm²: In(NMe₂)₃ monomer binds at O–H and loses NMe₂ as HNMe₂", "sort": "first ligand exchange", "process": "Steps of this sort occur in a precursor's half-cycle of atomic layer deposition. These molecules and this surface are one of many combinations that were calculated for comparison, and need not be a working process.", "equation": "O–H* + In(NMe₂)₃ → O–In(NMe₂)₂* + HNMe₂", "notation": "A star marks what is bound to the surface. NMe₂ is dimethylamido. In(NMe₂)₃ arrives as a monomer. Such compounds can form dimers or chains, and the energies leave out what it takes to part those.", "surface": "hydroxylated monoclinic HfO₂(-111), with 2.3 terminal OH and 2.3 bridging OH per nm²", "molecules": ["In(NMe₂)₃, tris(dimethylamido)indium", "HNMe₂, dimethylamine"], "series": [{"series": "on several surfaces: In(NMe₂)₃ monomer binds at X–H and loses NMe₂ as HNMe₂", "what_changes": "the surface", "here": "hydroxylated monoclinic HfO₂(-111), with 2.3 terminal OH and 2.3 bridging OH per nm²"}, {"series": "on hydroxylated monoclinic HfO₂(-111), with 2.3 terminal OH and 2.3 bridging OH per nm²: M(NMe₂)₃ binds at O–H and loses NMe₂ as HNMe₂", "what_changes": "the central atom M", "here": "In (monomer)"}, {"series": "on hydroxylated monoclinic HfO₂(-111), with 2.3 terminal OH and 2.3 bridging OH per nm²: InL₃ binds at O–H and loses L as HL", "what_changes": "the ligand L", "here": "NMe₂ (monomer)"}], "method": {"slab": "The slab was cut from the bulk crystal, with 3 trilayers, of which the lowest is held. Water was split on it, at places that were sought with the learned potential PET-MAD and ranked in r²SCAN+rVV10. Its back has the same ending, which is held too. The cell has r²SCAN+rVV10's own lattice constants. A terminal OH can lean over to bridge two Hf at almost no change of energy, so an adsorbate can move it. On the like face of ZrO₂ every OH is bridging. For this record DFT relaxed all but the 45 held atoms of the slab's 126 (Hf₃₆H₁₂O₇₈), in a periodic cell of 11.87 by 12.09 Å at 114° (1.31 nm²) that is 27.5 Å high. Any DFT that went into making the slab beforehand, as for its lattice constants, was done in our DFT code, another plane-wave PAW code.", "dft": "Plane-wave PAW DFT in VASP 6.6.1, with a cutoff of 500 eV, the Γ point alone, Gaussian smearing of 0.01 eV and a dipole correction. Each gas is one molecule in a box, at the same cutoff. The PAW datasets are VASP's C_GW_new, H_GW, Hf_sv_GW, In_d, N_GW_new and O_GW_new, whose projectors are applied in real space on slabs. Structures were converged on r²SCAN+rVV10's own forces, to 0.03 eV/Å unless a doubt says otherwise, by our optimiser, in which a learned potential only chooses the next point. Each energy is then a single point from a fresh start, with its total moment held at a whole number. Where a closed shell on a slab had orbitals that polarise easily, or a narrow gap, a start with opposed moments was tried too, and a triplet if that won, if the gap was narrow or, in r²SCAN+rVV10, if one atom had filled and empty levels close together. A molecule with a small gap was tried at other total moments. Other methods began from r²SCAN+rVV10's moments, and on a slab kept an open shell's total. The lowest state is given, and that search can miss a lower one. The values in HSE06-D3(BJ), rev-vdW-DF2 and RPBE are such single points on r²SCAN+rVV10's structures, and not those methods' own minima or saddles. RPBE has no dispersion term, so can put a state that dispersion binds, as it does a large adsorbed molecule, far too high. Short launches in RPBE start each run, seed its spins, and print the charges of r²SCAN+rVV10's orbitals, which they then hold still. Their energies and forces, of which VASP can warn, aren't used.", "search": "Paths were searched with the potential PET-MAD (PET-MAD-S 1.6, learned from r²SCAN without spin), with D3(BJ) added. From 26 choices of reacting atoms it relaxed 221 poses with the bonds half made, tried to climb from 32 of them to saddles, and drove the bonds from 20 other starts, and found 38 paths, repeats included. The choices were of these sorts: at an OH bonded to one Hf, with that group's own hydrogen; at an OH bonded to two Hf, with that group's own hydrogen; at an OH bonded to two Hf, with the proton of a neighbour, an OH bonded to one Hf; at an OH bonded to one Hf, with the proton of a neighbour, an OH bonded to two Hf; at an O atom bonded to three Hf, with the proton of a neighbour, an OH bonded to two Hf; at an O atom bonded to three Hf, with the proton of a neighbour, an OH bonded to one Hf; at an OH bonded to one Hf, with that group's own hydrogen, from a start that also touches an O atom bonded to three Hf; at an OH bonded to two Hf, with that group's own hydrogen, from a start that also touches an OH bonded to one Hf; and 2 more. A second learned potential made 191 further searches for saddles and relaxed 200 poses of the adsorbed gas. The path that is given began as the second potential's proposal. 3 of the lowest paths were then tried in DFT. Each saddle has a negative curvature in DFT, and was followed down on both sides. A lower path, or another reaction altogether, may exist. Any barrier between the gas and the path's start wasn't searched for in DFT.", "zero_point_terms": "They are harmonic, from the vibrations of 18 atoms at and around the reacting bonds, with all the others held. Each is for r²SCAN+rVV10's own states, and needn't suit a method whose value is between others. None is given for a value whose free molecule isn't wholly among those atoms. DFT's are from central differences of 0.03 Å, which soften the turning of an X–H, so that a free H₂'s or HF's reads up to about 200i cm⁻¹. "}, "known_errors": ["This sort of step missed our check against measurements. Against 4 measured apparent activation energies, of silanes with silica's OH and of water with Al–CH₃, with zero-point terms added, r²SCAN+rVV10 was off by 0.27 eV on average (31% of their mean size), and too low in 2. On the same structures the error was 0.26 eV (30%) in HSE06-D3(BJ), 0.28 eV (33%) in rev-vdW-DF2, 0.48 eV (56%) in RPBE. Of 5 differences over 0.3 eV between those cases, r²SCAN+rVV10 had the right sign in 3, and was off by 0.45 eV (55%) on average. One reference was measured in supercritical CO₂, and one is our slope through two measured rates. No barrier of a metal precursor, or on a nitride, was checked. As a rough test of energies, one molecule's ligand exchanges in r²SCAN+rVV10 released this share of a whole cycle's measured heat, which includes the film's condensation: 72% for Al₂O₃. These checks, and any counts of repeated searches, are from calculations in our DFT code, another code. On our DFT code's structures for 81 cases, VASP's barriers and energies differed from that code's by a mean 0.016 eV in r²SCAN+rVV10 (1.4% of their mean size), by 0.009 eV or less in HSE06-D3(BJ) and RPBE (under 1%), and by 0.031 eV in rev-vdW-DF2 (3%). In the 38 quickest of 64 cases that were repeated whole, r²SCAN+rVV10's values differed by a median 0.013 eV (1%). But three of those searches ended with another path or site, and had values up to fourfold, or 1.5 eV, apart.", "In 97 random steps of this kind, searched with one potential, a second search with twice the tries found a path more than 0.1 eV lower, or one with no barrier, in 16, where barriers averaged 0.9 eV. Three slower ones hadn't ended, and neither search can find a mechanism that wasn't among its routes.", "In our DFT code, a finer k-mesh moved barriers and reaction energies by under 0.01 eV on average (under 1%), and by 0.17 eV at most.", "Energies are electronic ones, extrapolated to no smearing, with no zero-point, thermal or entropy terms and no spin–orbit coupling. They hold for this slab and coverage, and the slab's size wasn't varied for this case."], "reacting_bonds": {"site_and_mechanism": "at an O atom bonded to three Hf, with the proton of a neighbour, an OH bonded to one Hf", "bonds_to_form": ["H124–N138", "In127–O109"], "bonds_to_break": ["O121–H124"], "bonds_free_to_break_or_stay": ["In127–N138"]}, "outcome": "One saddle was found on the path. The path's largest rise is from the path's end to the products apart.", "values": [{"quantity": "barrier", "definition": "The energy of the saddle less that of the path's start.", "eV": {"r²SCAN+rVV10": 0.32, "HSE06-D3(BJ)": 0.33, "rev-vdW-DF2": 0.24, "RPBE": 0.34}, "agreement": "The slab's 3 methods with dispersion span 0.09 eV, or 28% of r²SCAN+rVV10's value.", "zero_point_term_to_add_eV": {"r²SCAN+rVV10": -0.07}}, {"quantity": "saddle's energy from the gas", "definition": "The energy of the saddle less that of the reactants apart. It's negative where the saddle lies below the gas's level.", "eV": {"r²SCAN+rVV10": -3.43, "HSE06-D3(BJ)": -3.44, "rev-vdW-DF2": -2.89, "RPBE": -0.32}, "agreement": "The slab's 3 methods with dispersion agree on the sign, and span 0.55 eV, or 16% of r²SCAN+rVV10's value. RPBE, without dispersion, has the same sign as r²SCAN+rVV10."}, {"quantity": "reverse barrier", "definition": "The energy of the saddle less that of the path's end.", "eV": {"r²SCAN+rVV10": 0.75, "HSE06-D3(BJ)": 0.76, "rev-vdW-DF2": 0.72, "RPBE": 0.81}, "agreement": "The slab's 3 methods with dispersion span 0.04 eV, or 5% of r²SCAN+rVV10's value.", "zero_point_term_to_add_eV": {"r²SCAN+rVV10": -0.17}}, {"quantity": "largest rise", "definition": "Each method's own largest rise from one state to a later one, between the reactants and the products, among the states that it calculated. In r²SCAN+rVV10 it's from the path's end to the products apart.", "eV": {"r²SCAN+rVV10": 1.16, "HSE06-D3(BJ)": 1.13, "rev-vdW-DF2": 1.01, "RPBE": 0.36}, "agreement": "The slab's 3 methods with dispersion span 0.15 eV, or 13% of r²SCAN+rVV10's value.", "zero_point_term_to_add_eV": {"r²SCAN+rVV10": -0.07}}, {"quantity": "adsorption energy", "definition": "The energy of the path's start less that of the reactants apart. It's negative where the gas binds, before it reacts. Only places near the reacting sites were searched.", "eV": {"r²SCAN+rVV10": -3.75, "HSE06-D3(BJ)": -3.78, "rev-vdW-DF2": -3.13, "RPBE": -0.66}, "agreement": "The slab's 3 methods with dispersion agree on the sign, and span 0.65 eV, or 17% of r²SCAN+rVV10's value. RPBE, without dispersion, has the same sign as r²SCAN+rVV10."}, {"quantity": "reaction energy", "definition": "The energy of the products apart less that of the reactants apart. It's negative where the step releases energy. The surface after was relaxed from this path's end, and may not be in its lowest form.", "eV": {"r²SCAN+rVV10": -3.02, "HSE06-D3(BJ)": -3.07, "rev-vdW-DF2": -2.59, "RPBE": -0.77}, "agreement": "The slab's 3 methods with dispersion agree on the sign, and span 0.48 eV, or 16% of r²SCAN+rVV10's value. RPBE, without dispersion, has the same sign as r²SCAN+rVV10."}, {"quantity": "reaction energy before anything leaves", "definition": "The energy of the path's end less that of the reactants apart.", "eV": {"r²SCAN+rVV10": -4.18, "HSE06-D3(BJ)": -4.2, "rev-vdW-DF2": -3.61, "RPBE": -1.14}, "agreement": "The slab's 3 methods with dispersion agree on the sign, and span 0.59 eV, or 14% of r²SCAN+rVV10's value. RPBE, without dispersion, has the same sign as r²SCAN+rVV10."}, {"quantity": "desorption energy of what leaves", "definition": "The energy of the products apart less that of the path's end. It includes the surface's relaxation afterwards, and no barrier to it was searched for.", "eV": {"r²SCAN+rVV10": 1.16, "HSE06-D3(BJ)": 1.13, "rev-vdW-DF2": 1.01, "RPBE": 0.36}, "agreement": "The slab's 3 methods with dispersion agree on the sign, and span 0.15 eV, or 13% of r²SCAN+rVV10's value. RPBE, without dispersion, has the same sign as r²SCAN+rVV10.", "zero_point_term_to_add_eV": {"r²SCAN+rVV10": -0.07}}], "rate_constants": {"about": "log₁₀ of rates in s⁻¹ over one saddle at one site, by harmonic transition-state theory. Each takes its method's energies, and r²SCAN+rVV10's quantum vibrations of the atoms that the zero-point terms cover, with those under 50 cm⁻¹ raised to that. The spread is that of the methods with dispersion. It isn't the whole error, since tunnelling, other paths, anharmonic motion and the other atoms' entropy are left out. None is given where a barrier is too low for the theory, or from a molecule that the method binds by under 3kT. They haven't been checked against measurements, and aren't rates of growth or etching.", "tables": [{"of": "From the path's start over the saddle. The molecule can desorb instead, so this doesn't rank gases by how readily they react. The products lie above this saddle, so the whole step can be far slower.", "rates": [{"celsius": 100, "log10_per_second": {"r²SCAN+rVV10": 8.7, "HSE06-D3(BJ)": 8.5, "rev-vdW-DF2": 9.7, "RPBE": 8.4}, "spread_in_decades": 1.2}, {"celsius": 200, "log10_per_second": {"r²SCAN+rVV10": 9.4, "HSE06-D3(BJ)": 9.2, "rev-vdW-DF2": 10.2, "RPBE": 9.2}, "spread_in_decades": 1.0}, {"celsius": 300, "log10_per_second": {"r²SCAN+rVV10": 9.9, "HSE06-D3(BJ)": 9.7, "rev-vdW-DF2": 10.5, "RPBE": 9.6}, "spread_in_decades": 0.8}, {"celsius": 400, "log10_per_second": {"r²SCAN+rVV10": 10.2, "HSE06-D3(BJ)": 10.0, "rev-vdW-DF2": 10.7, "RPBE": 10.0}, "spread_in_decades": 0.7}]}, {"of": "Backwards from the path's end over the saddle. The molecule can desorb instead, so this doesn't rank gases by how readily they react.", "rates": [{"celsius": 100, "log10_per_second": {"r²SCAN+rVV10": 4.2, "HSE06-D3(BJ)": 4.2, "rev-vdW-DF2": 4.7, "RPBE": 3.5}, "spread_in_decades": 0.5}, {"celsius": 200, "log10_per_second": {"r²SCAN+rVV10": 6.0, "HSE06-D3(BJ)": 5.9, "rev-vdW-DF2": 6.3, "RPBE": 5.3}, "spread_in_decades": 0.4}, {"celsius": 300, "log10_per_second": {"r²SCAN+rVV10": 7.1, "HSE06-D3(BJ)": 7.0, "rev-vdW-DF2": 7.4, "RPBE": 6.6}, "spread_in_decades": 0.4}, {"celsius": 400, "log10_per_second": {"r²SCAN+rVV10": 7.9, "HSE06-D3(BJ)": 7.8, "rev-vdW-DF2": 8.1, "RPBE": 7.4}, "spread_in_decades": 0.3}]}]}, "notes": ["A separate search over sites and conformers found no product of this equation alone that lies more than 0.05 eV below this path's.", "In the potential, 1 of the 38 paths that were found reached the product with no saddle.", "DFT's first path had no barrier, and ended on the surface, before anything left, at -3.74 eV from the reactants apart in r²SCAN+rVV10. It then tried the proposed paths whose products the potential put lower. This record gives the second path. The first's last energy is -2.63 eV.", "HSE06-D3(BJ)'s exact exchange is on VASP's coarser grid (PRECFOCK = Fast). "], "states": {"about": "All of these are r²SCAN+rVV10's, unless a key names another method. An atom's number is its place in the cell, and a bonded neighbour is any atom within about 1.3 times the sum of the covalent radii, which at a saddle can be a mere contact. Energies count from the surface before the step, with any arriving gas far away. An imaginary wavenumber is from DFT's curvature along a direction that the optimiser's model gave, so its size is roughly a lower limit. Stiff vibrations are the harmonic ones above 1300 cm⁻¹, of the atoms around the reacting bonds alone. A slab's gap and edges are those of the whole thin slab at its k-points, surface states and underside included, so they aren't the material's own. Where a molecule has no bound empty level, its LUMO is a state of its box. The dipole is the whole cell's, and is positive where its positive end is on top. Bader's charges are from VASP's smooth valence density, in basins that critic2 found, and in tests lay up to 0.23 e from those of our DFT code (about 6% of Si's, and 10% of H's). ", "in_order": [{"state": "the surface before the step", "is": "a minimum", "lengths_Å": {"O121–H124": 0.96}, "stiff_vibrations_per_cm": [3812], "bonded_neighbours_Å": {"O109": "Hf107 2.16, Hf100 2.16, Hf97 2.19", "O121": "H124 0.96, Hf97 2.04", "H124": "O121 0.96"}, "bader_charges_e": {"O109": -1.35, "O121": -1.29, "H124": 0.61}, "gap_eV": {"r²SCAN+rVV10": 4.84, "HSE06-D3(BJ)": 5.93}, "band_edges_from_the_vacuum_eV": {"r²SCAN+rVV10": {"highest_filled": -7.02, "lowest_empty": -2.18}, "HSE06-D3(BJ)": {"highest_filled": -7.75, "lowest_empty": -1.82}}, "dipole_e_Å": 0.01}, {"state": "the arriving gas", "is": "a molecule of InC₆H₁₈N₃", "lengths_Å": {"In127–N138": 2.04}, "bonded_neighbours_Å": {"In127": "N129 2.04, N138 2.04, N147 2.04", "N138": "C137 1.45, C139 1.45, In127 2.04"}, "bader_charges_e": {"In127": 1.5, "N138": -1.25}, "homo_lumo_gap_eV": {"r²SCAN+rVV10": 2.91, "HSE06-D3(BJ)": 3.77}}, {"state": "the path's start", "is": "a minimum", "energy_eV": -3.75, "lengths_Å": {"H124–N138": 2.9, "In127–O109": 2.4, "O121–H124": 0.96, "In127–N138": 2.09}, "bonded_neighbours_Å": {"O109": "Hf97 2.16, Hf100 2.19, Hf107 2.21, In127 2.40", "O121": "H124 0.96, Hf97 2.15, In127 2.17", "H124": "O121 0.96", "In127": "N138 2.09, N147 2.18, N129 2.18, O121 2.17, O109 2.40", "N138": "C137 1.45, C139 1.45, In127 2.09"}, "bader_charges_e": {"O109": -1.35, "O121": -1.32, "H124": 0.64, "In127": 1.71, "N138": -1.24, "sum over the atoms from the gas": 0.08}, "gap_eV": {"r²SCAN+rVV10": 2.54, "HSE06-D3(BJ)": 3.51}, "dipole_e_Å": 0.22, "other_bonds_since_the_reactants": "Hf100–N147, Hf107–N129 and O121–In127 formed"}, {"state": "the saddle", "is": "a saddle", "energy_eV": -3.43, "lengths_Å": {"H124–N138": 1.44, "In127–O109": 2.29, "O121–H124": 1.12, "In127–N138": 2.23}, "angles_deg": {"O121–H124–N138": 144, "In127–N138–H124": 70, "N138–In127–O109": 141}, "imaginary_wavenumber_per_cm": 590, "bonded_neighbours_Å": {"O109": "Hf100 2.17, Hf107 2.21, Hf97 2.23, In127 2.29", "O121": "H124 1.12, Hf97 2.05, In127 2.18", "H124": "O121 1.12, In127 2.21", "In127": "N147 2.15, N129 2.18, N138 2.23, O121 2.18, O109 2.29, H124 2.21", "N138": "C137 1.45, C139 1.46, In127 2.23"}, "bader_charges_e": {"O109": -1.36, "O121": -1.33, "H124": 0.6, "In127": 1.67, "N138": -1.22}, "gap_eV": {"r²SCAN+rVV10": 3.62, "HSE06-D3(BJ)": 4.55}, "dipole_e_Å": 0.59, "other_bonds_since_the_reactants": "Hf100–N147 and Hf107–N129 formed"}, {"state": "the path's end", "is": "a minimum", "energy_eV": -4.18, "lengths_Å": {"H124–N138": 1.02, "In127–O109": 2.24, "O121–H124": 3.02, "In127–N138": 2.38}, "bonded_neighbours_Å": {"O109": "Hf100 2.16, Hf107 2.19, Hf97 2.26, In127 2.24", "O121": "Hf97 2.00, In127 2.04", "H124": "N138 1.02", "In127": "O121 2.04, O109 2.24, N147 2.13, N129 2.17, N138 2.38", "N138": "H124 1.02, C137 1.47, C139 1.47, In127 2.38"}, "bader_charges_e": {"O109": -1.36, "O121": -1.27, "H124": 0.44, "In127": 1.7, "N138": -1.17}, "gap_eV": {"r²SCAN+rVV10": 4.14, "HSE06-D3(BJ)": 4.87}, "dipole_e_Å": 1.22, "other_bonds_since_the_reactants": "Hf100–N147, Hf107–N129 and O121–In127 formed"}, {"state": "the surface after the step", "is": "a minimum", "lengths_Å": {"In127–O109": 2.17}, "bonded_neighbours_Å": {"O109": "Hf100 2.17, Hf107 2.20, Hf97 2.28, In127 2.17", "O121": "Hf97 2.01, In127 2.03", "In127": "O121 2.03, O109 2.17, N147 2.11, N129 2.14"}, "bader_charges_e": {"O109": -1.36, "O121": -1.25, "In127": 1.61}, "gap_eV": {"r²SCAN+rVV10": 3.25, "HSE06-D3(BJ)": 4.15}, "band_edges_from_the_vacuum_eV": {"r²SCAN+rVV10": {"highest_filled": -5.61, "lowest_empty": -2.36}, "HSE06-D3(BJ)": {"highest_filled": -6.19, "lowest_empty": -2.04}}, "dipole_e_Å": 0.62, "other_bonds_since_the_reactants": "Hf100–N147, Hf107–N129 and O121–In127 formed"}, {"state": "the leaving gas", "is": "a molecule of C₂H₇N", "lengths_Å": {"H124–N138": 1.01}, "bonded_neighbours_Å": {"H124": "N138 1.01", "N138": "H124 1.01, C139 1.45, C137 1.45"}, "bader_charges_e": {"H124": 0.4, "N138": -1.14}, "homo_lumo_gap_eV": {"r²SCAN+rVV10": 5.13, "HSE06-D3(BJ)": 5.61}}]}, "structures": {"about": "Positions in Å of the reacting groups and the atoms that hold them, with the vacuum along +z. The slab is periodic in its plane, so two bonded atoms may be printed a cell apart. The minima and saddles are r²SCAN+rVV10's.", "the path's start": "Hf97 -3.63 9.31 14.69; Hf100 -1.11 6.85 14.99; Hf107 -0.64 10.91 15.22; O109 -1.62 8.93 15.42; O121 -3.84 8.80 16.77; H124 -4.56 9.11 17.32; In127 -1.93 8.77 17.80; C128 -0.15 11.23 18.43; N129 -1.24 10.82 17.52; C130 -2.43 11.62 17.92; H131 0.22 12.23 18.17; H132 -0.50 11.27 19.47; H133 0.69 10.54 18.37; H134 -3.28 11.43 17.25; H135 -2.22 12.69 17.86; H136 -2.74 11.37 18.94; C137 -2.25 9.01 20.88; N138 -2.90 8.63 19.64; C139 -3.80 7.51 19.86; H140 -3.00 9.30 21.64; H141 -1.64 8.20 21.33; H142 -1.60 9.87 20.73; H143 -4.60 7.79 20.56; H144 -3.30 6.62 20.29; H145 -4.28 7.19 18.93; C146 0.50 7.40 17.90; N147 -0.81 6.96 17.33; C148 -1.25 5.81 18.13; H149 0.39 7.64 18.98; H150 1.23 6.60 17.82; H151 0.87 8.28 17.38; H152 -0.59 4.94 17.95; H153 -1.20 6.03 19.21; H154 -2.28 5.53 17.89", "the saddle": "Hf97 -3.66 9.30 14.74; Hf100 -1.10 6.84 14.97; Hf107 -0.63 10.90 15.20; O109 -1.58 8.91 15.41; O121 -3.92 8.83 16.72; H124 -4.16 8.83 17.82; In127 -1.96 8.74 17.67; C128 -0.16 11.12 18.48; N129 -1.26 10.79 17.55; C130 -2.40 11.65 17.92; H131 0.22 12.14 18.29; H132 -0.51 11.09 19.52; H133 0.67 10.43 18.37; H134 -3.29 11.43 17.32; H135 -2.16 12.71 17.77; H136 -2.66 11.51 18.98; C137 -3.81 9.28 20.34; N138 -3.63 8.50 19.13; C139 -4.02 7.12 19.37; H140 -4.85 9.19 20.70; H141 -3.16 8.94 21.16; H142 -3.61 10.34 20.16; H143 -5.07 7.08 19.71; H144 -3.41 6.63 20.15; H145 -3.95 6.52 18.46; C146 0.54 7.44 17.92; N147 -0.77 6.96 17.39; C148 -1.13 5.77 18.17; H149 0.47 7.65 19.00; H150 1.29 6.66 17.78; H151 0.86 8.34 17.39; H152 -0.39 4.98 17.98; H153 -1.12 5.97 19.25; H154 -2.12 5.40 17.89", "the path's end": "Hf97 -3.67 9.29 14.77; Hf100 -1.10 6.83 14.93; Hf107 -0.63 10.90 15.18; O109 -1.52 8.91 15.36; O121 -3.89 8.77 16.69; H124 -3.60 9.54 19.59; In127 -2.03 8.74 17.54; C128 -0.21 11.14 18.46; N129 -1.31 10.79 17.56; C130 -2.47 11.62 17.94; H131 0.18 12.14 18.24; H132 -0.54 11.14 19.51; H133 0.62 10.44 18.36; H134 -3.35 11.38 17.35; H135 -2.25 12.68 17.81; H136 -2.72 11.47 19.01; C137 -2.25 8.67 20.85; N138 -3.10 8.66 19.65; C139 -4.10 7.58 19.68; H140 -2.83 8.73 21.77; H141 -1.65 7.76 20.87; H142 -1.57 9.53 20.80; H143 -4.74 7.65 20.57; H144 -3.58 6.62 19.71; H145 -4.70 7.63 18.78; C146 0.47 7.41 17.97; N147 -0.83 6.97 17.43; C148 -1.26 5.80 18.19; H149 0.40 7.65 19.04; H150 1.21 6.61 17.85; H151 0.83 8.29 17.43; H152 -0.57 4.97 18.01; H153 -1.24 5.99 19.28; H154 -2.27 5.50 17.91"}, "run_times": ["search for the step's paths with the learned potential PET-MAD and D3(BJ) (154 atoms): 7,113 s on 16 vCPUs (AMD EPYC).", "first guesses at the step's saddles with the learned potential PET-MAD and D3(BJ) (154 atoms): 596 s on 16 vCPUs (AMD EPYC).", "searches for saddles and their ends with a learned potential, and not DFT, 3 runs (154 atoms): 22 to 326 s each on one shared H100.", "turning groups about their bonds, with no energies: 4 s on 4 vCPUs (AMD EPYC).", "relaxations with a learned potential, and not DFT, 2 runs (144 to 154 atoms): 61 to 79 s each on one shared H100.", "checks of the proposed structures with the learned potential PET-MAD and D3(BJ), 2 runs (154 atoms): 61 to 417 s each on 8 vCPUs (AMD EPYC).", "r²SCAN+rVV10 relaxation in VASP, with the learned potential PET-MAD choosing the steps, 21 runs (126 to 154 atoms): 432 to 2,139 s each on 32 vCPUs (AMD EPYC, Intel Xeon).", "r²SCAN+rVV10 single point in VASP, after a rough start in RPBE, 27 runs (126 to 154 atoms): 328 to 1,148 s each on 32 vCPUs (AMD EPYC, Intel Xeon).", "r²SCAN+rVV10 relaxation of a molecule in VASP, with the learned potential PET-MAD choosing the steps, 4 runs (10 to 28 atoms): 95 to 2,630 s each on 8 vCPUs (AMD EPYC, Intel Xeon).", "r²SCAN+rVV10 single point of a molecule in VASP, after a rough start in RPBE, 4 runs (10 to 28 atoms): 108 to 7,292 s each on 8 vCPUs (AMD EPYC, Intel Xeon).", "r²SCAN+rVV10 search for saddles and their ends in VASP, with the learned potential PET-MAD choosing the steps, 2 runs (154 atoms): 5,225 to 18,970 s each on 32 vCPUs (AMD EPYC, Intel Xeon).", "search for the lowest product with the learned potential PET-MAD and D3(BJ) (154 atoms): 412 s on 16 vCPUs (Intel Xeon).", "relaxations with the learned potential PET-MAD and D3(BJ) (144 atoms): 175 s on 16 vCPUs (Intel Xeon).", "rev-vdW-DF2 single point in VASP, after a rough start in RPBE, 10 runs (126 to 154 atoms): 359 to 1,171 s each on 16 vCPUs (AMD EPYC, Intel Xeon).", "RPBE single point in VASP, after a rough start in RPBE, 10 runs (126 to 154 atoms): 250 to 786 s each on 16 vCPUs (AMD EPYC, Intel Xeon).", "HSE06-D3(BJ) single point in VASP, after a rough start in RPBE, 10 runs (126 to 154 atoms): 1,068 to 4,481 s each on 32 vCPUs (AMD EPYC, Intel Xeon).", "rev-vdW-DF2 single point of a molecule in VASP, after a rough start in RPBE, 2 runs (10 to 28 atoms): 65 to 5,114 s each on 8 vCPUs (AMD EPYC).", "RPBE single point of a molecule in VASP, after a rough start in RPBE, 2 runs (10 to 28 atoms): 23 to 2,196 s each on 8 vCPUs (AMD EPYC).", "HSE06-D3(BJ) single point of a molecule in VASP, after a rough start in RPBE, 2 runs (10 to 28 atoms): 37 to 8,502 s each on 8 vCPUs (AMD EPYC).", "r²SCAN+rVV10 force constants by finite differences in VASP, 9 runs (126 to 154 atoms): 5,380 to 20,269 s each on 32 vCPUs (AMD EPYC, Intel Xeon).", "r²SCAN+rVV10 force constants by finite differences in VASP, 2 runs (10 to 28 atoms): 1,671 to 6,843 s each on 8 vCPUs (AMD EPYC).", "r²SCAN+rVV10 relaxation in VASP, with the learned potential PET-MAD choosing the steps (126 atoms): 1,140 s on 16 vCPUs (Intel Xeon)."]}